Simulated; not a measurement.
{"formula": "Cu2ZnNiTe4", "space_group": "I-42m", "property": "electric field gradients and quadrupole couplings", "method": {"name": "r²SCAN+rVV10", "program": "dft", "known_error": "In our tests on 74 crystals, none a known magnet or with a U, 83 quadrupole couplings lay typically 10% from the measured ones, but small ones can be far off, and in four salts with nearly degenerate d orbitals Fe's Mössbauer splittings were mostly 1.6 to 3 times too large."}, "notes": ["The gradients are for atoms at rest. Vzz is the tensor's principal value of largest size. A coupling is the size of eQVzz/h, for the isotope's tabulated quadrupole moment Q (Stone, IAEA, INDC(NDS)-0833, 2021).", "Spin–orbit coupling is left out, which can move the gradients at and beside Te. In our tests it moved some heavy elements' by next to nothing, and Bi's in Bi₂Se₃ by over half.", "The gradients are those of the magnetic state, whose order, uneven filling of the orbitals or slight distortion can give a site a gradient or an asymmetry that the structure's symmetry forbids. Where it makes a site's atoms differ, the largest is given. An NQR line leaves out the hyperfine field of that order, which would split it."], "caution": "Some of these results are doubtful; see the notes after them.", "values": {"sites": {"Cu": {"Vzz_1e21_V_per_m2": -0.01}, "Zn": {"Vzz_1e21_V_per_m2": 0.61, "asymmetry": 0.0, "isotope": "67Zn", "quadrupole_coupling_size_MHz": 1.79, "highest_NQR_line_MHz": 0.537}, "Ni": {"Vzz_1e21_V_per_m2": null}, "Te": {"Vzz_1e21_V_per_m2": 4.03, "asymmetry": 0.16}}}, "structure": {"cell": {"a": 5.835, "c": 11.745}, "sites": [["Cu", "4d", 0, 0.5, 0.25], ["Zn", "2a", 0, 0, 0], ["Ni", "2b", 0, 0, 0.5], ["Te", "8i", 0.2375, 0.2375, 0.374]], "relaxed_in": "r²SCAN+rVV10", "starting_structure": "a calculated one from the Open Quantum Materials Database"}, "ground_state": {"method": "r²SCAN+rVV10", "program": "dft", "energy_above_hull_meV_per_atom": 115, "magnetic_order": "antiferromagnetic"}, "notes_on_the_results": {"notes": ["In 10²¹ V/m², Vzz comes out as +0.01 (asymmetry 0.00) at Ni. That isn't given as a value, since it changes much with the k-points.", "At Cu, a coarser mesh of k-points changes the gradient by 280%.", "By Löwdin's projections, Cu's d orbitals hold 9.73 electrons, and dxy + dx²−y² − (dxz + dyz)/2 − dz² is 0.00, with z along the axis of Vzz. These counts move charge from anions to cations, so they compare only between sites with like neighbours, and to about 0.03 electron. A positive imbalance makes Vzz more positive, but uneven p orbitals, which aren't counted, often outweigh it.", "At Zn and Te, a coarser mesh of k-points may change the gradient by up to a quarter, or by 0.04 × 10²¹ V/m² where it is small.", "At Cu the asymmetry comes out as 0.00, with Vzz along c, and 63Cu's coupling and highest NQR line as 0.051 and 0.025 MHz. Only Vzz is given as a value, and it shows only that the gradient is near zero, since in a metal so small a one may be mostly the k-mesh's noise.", "The remaining notes are on the crystal's structure and ground state.", "DFT often gives a metal weak moments that the real one lacks, so this one's may not be real.", "Against the structure on which the magnetic orders were first compared, the lowest one's relaxation strains the crystal by up to 1.6%."]}, "run_times": {"this_property": ["r²SCAN+rVV10 single point with electric field gradients, 2 runs (16 atoms, spin-polarised): 77 s (216 k-points) and 3.7 min (486 k-points) on 16 vCPUs (Intel Xeon).", "r²SCAN+rVV10 single point (16 atoms, 216 k-points, spin-polarised): 1.7 min on 16 vCPUs (Intel Xeon).", "Together these used 1.8 vCPU-hours."]}}